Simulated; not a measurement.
{"formula": "CaIrSn", "space_group": "Pnma", "property": "Mössbauer parameters", "of": {"nucleus": "193Ir"}, "method": {"name": "r²SCAN", "program": "dft", "known_error": "These runs use's own PAW data, which differ from the ground state's."}, "notes": ["Spin–orbit coupling is left out, which can move the gradients at and beside Ir and Sn. In our tests it moved some heavy elements' by next to nothing, and Bi's in Bi₂Se₃ by over half."], "structure": {"cell": {"a": 7.299, "b": 4.503, "c": 7.937}, "sites": [["Ca", "4c", 0.0198, 0.25, 0.1807], ["Ir", "4c", 0.288, 0.25, 0.8905], ["Sn", "4c", 0.1607, 0.25, 0.5735]], "relaxed_in": "r²SCAN", "starting_structure": "a calculated one from the Open Quantum Materials Database"}, "values": {"sites": {"Ir": {"isomer_shift_mm_per_s": 0.55, "quadrupole_splitting_mm_per_s": 2.55, "Vzz_1e21_V_per_m2": 16.4, "asymmetry": 0.21, "Vzz_axis": "at 90° to its shortest bond (to Sn)"}}}, "ground_state": {"method": "r²SCAN", "program": "dft", "energy_above_hull_meV_per_atom": 1, "magnetic_order": "none"}, "notes_on_the_results": {"notes": ["The parameters are for atoms at rest. Velocities are for the γ ray of 73 keV. The splitting has the sign of eQVzz, for the ground level's tabulated quadrupole moment Q of +751 mb (Stone, IAEA, INDC(NDS)-0833, 2021).", "By Löwdin's projections in the DFT code, Ir's d orbitals hold 8.31 electrons, and dxy + dx²−y² − (dxz + dyz)/2 − dz² is −0.07, with z along the axis of Vzz. These counts move charge from anions to cations, so they compare only between sites with like neighbours, and to about 0.03 electron. A positive imbalance makes Vzz more positive, but uneven p orbitals, which aren't counted, often outweigh it.", "The isomer shift is against Ir metal, from the density at the nucleus by a straight line that is fitted to the measured shifts of 7 sites. So few sites make the known error itself unsure, and five of them are complex ions, which we calculated in salts of our own choice."]}, "run_times": {"this_property": ["r²SCAN single point with electric field gradients (12 atoms, 672 k-points): 2.3 min on 4 vCPUs (Intel Xeon).", "r²SCAN single point with electric field gradients on a coarser k-mesh as a check (12 atoms, 320 k-points): 58 s on 4 vCPUs (Intel Xeon).", "r²SCAN single point (12 atoms, 320 k-points): 55 s on 4 vCPUs (AMD EPYC).", "Together these used 17 vCPU-minutes."]}}